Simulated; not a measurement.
{"formula": "UAm3O7", "space_group": "Cmcm", "property": "band gap", "method": {"name": "HSE06, without phonons or spin–orbit coupling", "program": "our DFT code", "known_error": "We have no test on such magnets, and in our tests on four magnetic dioxides of actinides HSE06 missed the measured gap by 0.3 eV on average."}, "notes": ["With americium this gap may depend on the code: in our one test, of its diiodide, VASP's was 0.4 eV narrower than our DFT code's.", "Spin–orbit coupling, which is left out, splits a partly filled f shell, and may change this gap markedly.", "The remaining notes are on the crystal's structure and ground state.", "Nearly all the compounds of Am from which the hull is built are copies of like elements' compounds, so a missing competing phase is likelier than usual.", "A partly filled 5f shell has several states in r²SCAN, and a calculation can end in one that is up to 0.1 eV per atom above the lowest, with another gap and another ranking of the magnetic orders. In our tests against measurement, r²SCAN bound trivalent americium too weakly, by about 0.8 eV for each Am atom, and tetravalent by 0.4. So it can make americium divalent where it really isn't.", "The ground state's moments on uranium and americium are the spins alone, without the orbital moments that spin–orbit coupling brings. The real moments on uranium and americium, and their order, may be quite different, or they may vanish.", "r²SCAN puts the filled 5f levels of americium too high and the empty ones too low, so the real gap may be much wider than r²SCAN's, as it was by 1.5 to 2 eV in our tests of three dioxides.", "r²SCAN+U can choose the wrong magnetic order, or give one to a crystal that really has none."], "caution": "The crystal's structure or ground state is in some doubt; see the notes after the results.", "values": {"band_gap_eV": 2.19, "gap_type": "direct", "valence_top_at": "Γ", "conduction_bottom_at": "Γ", "least_direct_gap_eV": 2.19, "band_gap_with_spin_orbit_eV": null, "sizes_of_the_largest_moments_within_atomic_spheres_μB": {"Am": 5.56, "U": 0.9}}, "structure": {"cell": {"a": 7.603, "b": 11.005, "c": 7.95}, "sites": [["U", "4a", 0, 0, 0], ["Am", "4b", 0, 0.5, 0], ["Am", "8g", 0.2358, 0.2371, 0.25], ["O", "4c", 0, 0.0858, 0.25], ["O", "4c", 0, 0.3642, 0.25], ["O", "4c", 0, 0.6295, 0.25], ["O", "16h", 0.2124, 0.1237, 0.5288]], "relaxed_in": "r²SCAN+U (U = 1 eV on uranium)", "starting_structure": "a guess, made by putting other elements into another crystal's structure, with its cell estimated from like compounds, by learned potentials and a fit to DFT's volumes"}, "ground_state": {"method": "r²SCAN+U", "program": "our DFT code", "energy_above_hull_meV_per_atom": 3, "band_gap_eV": 0.24, "band_gap_with_spin_orbit_eV": 0.23, "magnetic_order": "ferromagnetic"}, "notes_on_the_results": {"notes": ["Both edges belong to the majority spin.", "HSE06 with spin–orbit coupling isn't set up here for magnets. The change that the coupling makes in r²SCAN+U would leave a gap of 2.19 eV, but what it does to this partly filled shell there needn't hold in HSE06.", "The remaining notes are on the crystal's structure and ground state.", "One compound that might be among its lowest competing phases, U₉AmO₂₀ (structure by analogy, space group P-1, with 30 atoms in its primitive cell), went uncalculated, so the energy above the hull may be too low."]}, "run_times": {"this_property": ["Our DFT code, HSE06 single point with band energies, 3 runs (22 atoms, 3×3×3 k-mesh, spin-polarised): from 3.5 min (bands at 5 k-points) to 11 min (bands at 6 k-points) on 16 vCPUs, summing to 23 min.", "Our DFT code, PBEsol+U single point, 2 runs (22 atoms, 8 k-points, spin-polarised): 36 to 61 s each on 4 vCPUs (Intel Xeon).", "Our DFT code, PBEsol+U search for the lowest filling of the orbitals (22 atoms, 8 k-points, spin-polarised, light settings): 4.7 min on 4 vCPUs (Intel Xeon).", "Together these used 6.5 vCPU-hours."]}}